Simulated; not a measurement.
{"formula": "NaCoHfS3", "space_group": "P2_1/m", "property": "magnetic ground state among collinear orders", "method": {"name": "r²SCAN", "program": "dft", "known_error": "On insulators without a U in our tests, it told rightly whether a magnet has a net moment or is an antiferromagnet in 124 of 135, missed measured ordered moments by 0.4 μB on average, and gave an order to 9 of 22 that really have none. Its competing phases and elements may have used any of our builds. Put on one zero, their energies agreed within 0.13 meV per atom in nine of ten, but about one magnetic run in fifty ended in another state."}, "notes": ["The moments are spins alone, and a site's is that within a sphere whose radius is about 0.4 of its atom's shortest bond.", "A label such as S3 counts that element's sites, in the structure's order.", "The values with spin–orbit coupling rest on a further run, with no atom moved and the spins started along c. All the others leave it out.", "r²SCAN's large moments can open a gap in a chalcogenide or pnictide of Fe, Co or Ni that is really a metal, as FeSe is, though a real gap may also be over twice as wide.", "r²SCAN puts the magnetic metals Cr, Fe and Co too low in energy beside many of their compounds, so this crystal's energy above the hull may be too high."], "caution": "Some of these results are doubtful; see the notes after them.", "values": {"magnetic_order": "ferromagnetic", "kind_of_order_is_decided_in_this_method": false, "net_moment_μB_per_formula_unit": 2.0, "magnetisation_T": 0.2, "site_moments_μB": {"Co": 1.89, "Hf": -0.03, "S3": 0.12}, "with_spin_orbit": {"sizes_of_spin_moments_μB": {"Co": 1.89}, "net_spin_moment_μB_per_formula_unit": 2.0}, "without_it_on_the_same_k_points": {"sizes_of_spin_moments_μB": {"Co": 1.89}, "net_spin_moment_μB_per_formula_unit": 2.0}, "list_of_orders": [{"order": "parallel spins", "energy_meV_per_magnetic_atom": 0}, {"order": "spins opposed in none of the Co–Co pairs at 2.47 Å, all at 7.43 Å and all at 7.87 Å", "energy_meV_per_magnetic_atom": 0.4}, {"order": "spins opposed in none of the Co–Co pairs at 2.47 Å, all at 7.43 Å and none at 7.87 Å", "energy_meV_per_magnetic_atom": 3.8}, {"order": "spins opposed in none of the Co–Co pairs at 2.47 Å, none at 7.43 Å and all at 7.87 Å", "energy_meV_per_magnetic_atom": 3.9}, {"order": "spins opposed in all of the Co–Co pairs at 2.47 Å, none at 7.43 Å and none at 7.87 Å", "energy_meV_per_magnetic_atom": 41}]}, "structure": {"cell": {"a": 7.795, "b": 3.612, "c": 8.766, "beta": 107.93}, "sites": [["Na", "2e", 0.2135, 0.25, 0.2454], ["Co", "2e", 0.0793, 0.25, 0.5902], ["Hf", "2e", 0.6879, 0.25, 0.1712], ["S", "2e", 0.0982, 0.25, 0.8578], ["S", "2e", 0.5562, 0.25, 0.8541], ["S", "2e", 0.769, 0.25, 0.4733]], "relaxed_in": "r²SCAN", "starting_structure": "a calculated one from the Alexandria database"}, "ground_state": {"method": "r²SCAN", "program": "dft", "energy_above_hull_meV_per_atom": 30}, "notes_on_the_results": {"notes": ["By their coarse meshes of k-points, the list's energies can be several meV off.", "The magnetic order is undecided, since the lowest states are too close to rank with confidence. The values are for one of them.", "This is the lowest state found from 11 collinear starts. The list's distances and energies, per Co, are from rougher runs with fewer k-points, on the structure relaxed from parallel spins. The list leaves out further states, from +38 up."]}}